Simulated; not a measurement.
{"formula": "GdPdBi", "space_group": "F-43m", "property": "formation and cohesive energy", "units": {"formation energy": "eV per atom", "cohesive energy": "eV per atom"}, "notes": ["These energies are for 0 K, without zero-point motion, and without spin–orbit coupling unless their method names it.", "The starting structure is a calculated one from the Materials Project, with 3 atoms in the primitive cell.", "Each ground state has the lowest of a few collinear magnetic orders, which needn't be the real crystal's.", "A method without structure_from relaxed the crystal itself. Its time sums all of its runs on this crystal, with any search of magnetic orders. A method with structure_from starts from that ground state, whose runs its time leaves out, and so does one with relaxed_again_from, which then relaxes the crystal by its own method. Runs on elements and free atoms, which many crystals share, are mostly left out too. Machines differ, so like runs' times can differ severalfold. K-points are counted before symmetry."], "calculated": {"the local density approximation": [{"method": "LDA", "program": "our DFT code", "notes": ["Its PAW files were made for PBE, and in tests two programs' LDA formation energies typically differed by 0.01 eV per atom, and by 0.02 in oxides."], "values": {"formation energy": -0.991}, "magnetic_order": "antiferromagnetic", "vCPU_hours": 0.18, "longest_run": "Our DFT code, LDA single point (6 atoms, 1,372 k-points, spin-polarised): 19 s on 4 vCPUs (AMD EPYC)", "notes_on_the_results": {"notes": ["Its formation energy is from hcp Gd (space group P6_3/mmc, antiferromagnetic in LDA, unlike the real metal), fcc Pd (space group Fm-3m) and rhombohedral Bi (space group R-3m)."]}}], "GGAs": [{"method": "AM05", "program": "VASP 6.6.1", "values": {"formation energy": -0.944}, "magnetic_order": "antiferromagnetic, undecided", "notes_on_the_results": {"notes": ["Its formation energy is from hcp Gd (space group P6_3/mmc, antiferromagnetic in AM05, unlike the real metal), fcc Pd (space group Fm-3m) and rhombohedral Bi (space group R-3m)."]}}, {"method": "BLYP", "program": "our DFT code", "values": {"formation energy": -0.956}, "magnetic_order": "antiferromagnetic, undecided", "vCPU_hours": 0.61, "longest_run": "Our DFT code, BLYP single point with band energies (6 atoms, 1,372 k-points, bands at 522 k-points, spin-polarised): 42 s on 16 vCPUs (Intel Xeon)", "notes_on_the_results": {"notes": ["Its formation energy is from hcp Gd (space group P6_3/mmc, antiferromagnetic in BLYP, unlike the real metal), fcc Pd (space group Fm-3m, ferromagnetic in BLYP, unlike the real metal) and rhombohedral Bi (space group R-3m)."]}}, {"method": "PBE", "program": "our DFT code", "values": {"formation energy": -0.94}, "magnetic_order": "antiferromagnetic, undecided", "vCPU_hours": 0.35, "longest_run": "Our DFT code, PBE single point with band energies (6 atoms, 1,372 k-points, bands at 522 k-points, spin-polarised): 31 s on 16 vCPUs (AMD EPYC)", "notes_on_the_results": {"notes": ["Its formation energy is from hcp Gd (space group P6_3/mmc, antiferromagnetic in PBE, unlike the real metal), fcc Pd (space group Fm-3m) and rhombohedral Bi (space group R-3m)."]}}, {"method": "PBEsol", "program": "our DFT code", "values": {"formation energy": -0.967}, "magnetic_order": "antiferromagnetic, undecided", "vCPU_hours": 0.23, "longest_run": "Our DFT code, PBEsol single point with band energies (6 atoms, 1,372 k-points, bands at 154 k-points, spin-polarised): 23 s on 16 vCPUs (AMD EPYC)", "notes_on_the_results": {"notes": ["Its formation energy is from hcp Gd (space group P6_3/mmc, antiferromagnetic in PBEsol, unlike the real metal), fcc Pd (space group Fm-3m) and rhombohedral Bi (space group R-3m)."]}}, {"method": "revPBE", "program": "our DFT code", "values": {"formation energy": -0.926}, "magnetic_order": "antiferromagnetic, undecided", "vCPU_hours": 0.42, "longest_run": "Our DFT code, revPBE single point with band energies (6 atoms, 1,372 k-points, bands at 522 k-points, spin-polarised): 37 s on 16 vCPUs (AMD EPYC)", "notes_on_the_results": {"notes": ["Its formation energy is from ferromagnetic hcp Gd (space group P6_3/mmc), fcc Pd (space group Fm-3m, ferromagnetic in revPBE, unlike the real metal) and rhombohedral Bi (space group R-3m)."]}}, {"method": "RPBE", "program": "our DFT code", "values": {"formation energy": -0.919}, "magnetic_order": "antiferromagnetic, undecided", "vCPU_hours": 0.3, "longest_run": "Our DFT code, RPBE single point with band energies (6 atoms, 1,372 k-points, bands at 522 k-points, spin-polarised): 25 s on 16 vCPUs (AMD EPYC)", "notes_on_the_results": {"notes": ["Its formation energy is from ferromagnetic hcp Gd (space group P6_3/mmc), fcc Pd (space group Fm-3m, ferromagnetic in RPBE, unlike the real metal) and rhombohedral Bi (space group R-3m)."]}}], "GGAs with dispersion forces": [{"method": "BEEF-vdW", "program": "VASP 6.6.1", "values": {"formation energy": -0.886}, "magnetic_order": "antiferromagnetic, undecided", "notes_on_the_results": {"notes": ["Its formation energy is from hcp Gd (space group P6_3/mmc, antiferromagnetic in BEEF-vdW, unlike the real metal), fcc Pd (space group Fm-3m, ferromagnetic in BEEF-vdW, unlike the real metal) and rhombohedral Bi (space group R-3m)."]}}, {"method": "optB86b-vdW", "program": "VASP 6.6.1", "values": {"formation energy": -0.944}, "magnetic_order": "antiferromagnetic, undecided", "notes_on_the_results": {"notes": ["Its formation energy is from hcp Gd (space group P6_3/mmc, antiferromagnetic in optB86b-vdW, unlike the real metal), fcc Pd (space group Fm-3m, ferromagnetic in optB86b-vdW, unlike the real metal) and rhombohedral Bi (space group R-3m)."]}}, {"method": "optB88-vdW", "program": "VASP 6.6.1", "values": {"formation energy": -0.953}, "magnetic_order": "antiferromagnetic, undecided", "notes_on_the_results": {"notes": ["Its formation energy is from hcp Gd (space group P6_3/mmc, antiferromagnetic in optB88-vdW, unlike the real metal), fcc Pd (space group Fm-3m, ferromagnetic in optB88-vdW, unlike the real metal) and rhombohedral Bi (space group R-3m)."]}}, {"method": "PBE+D3", "program": "our DFT code", "values": {"formation energy": -0.941}, "magnetic_order": "antiferromagnetic", "vCPU_hours": 0.24, "longest_run": "Our DFT code, PBE+D3 relaxation (3 atoms, 14×14×14 k-mesh, spin-polarised, 3 steps): 29 s on 4 vCPUs (AMD EPYC)", "notes_on_the_results": {"notes": ["Its formation energy is from hcp Gd (space group P6_3/mmc, antiferromagnetic in PBE+D3, unlike the real metal), fcc Pd (space group Fm-3m) and rhombohedral Bi (space group R-3m)."]}}, {"method": "rev-vdW-DF2", "program": "VASP 6.6.1", "values": {"formation energy": -0.943}, "magnetic_order": "antiferromagnetic, undecided", "notes_on_the_results": {"notes": ["Its formation energy is from hcp Gd (space group P6_3/mmc, antiferromagnetic in rev-vdW-DF2, unlike the real metal), fcc Pd (space group Fm-3m, ferromagnetic in rev-vdW-DF2, unlike the real metal) and rhombohedral Bi (space group R-3m)."]}}, {"method": "revPBE+D3", "program": "our DFT code", "values": {"formation energy": -0.919}, "magnetic_order": "antiferromagnetic", "vCPU_hours": 0.094, "longest_run": "Our DFT code, revPBE+D3 single point with band energies (6 atoms, 256 k-points, bands at 98 k-points, spin-polarised): 19 s on 4 vCPUs (AMD EPYC)", "notes_on_the_results": {"notes": ["Its formation energy is from hcp Gd (space group P6_3/mmc, antiferromagnetic in revPBE+D3, unlike the real metal), fcc Pd (space group Fm-3m) and rhombohedral Bi (space group R-3m)."]}}, {"method": "rVV10", "program": "VASP 6.6.1", "values": {"formation energy": -0.894}, "magnetic_order": "antiferromagnetic, undecided", "notes_on_the_results": {"notes": ["Its formation energy is from hcp Gd (space group P6_3/mmc, antiferromagnetic in rVV10, unlike the real metal), fcc Pd (space group Fm-3m, ferromagnetic in rVV10, unlike the real metal) and rhombohedral Bi (space group R-3m)."]}}, {"method": "vdW-DF-cx", "program": "VASP 6.6.1", "values": {"formation energy": -0.948}, "magnetic_order": "antiferromagnetic, undecided", "notes_on_the_results": {"notes": ["Its formation energy is from hcp Gd (space group P6_3/mmc, antiferromagnetic in vdW-DF-cx, unlike the real metal), fcc Pd (space group Fm-3m) and rhombohedral Bi (space group R-3m)."]}}, {"method": "vdW-DF2", "program": "VASP 6.6.1", "values": {"formation energy": -0.886}, "magnetic_order": "antiferromagnetic, undecided", "notes_on_the_results": {"notes": ["Its formation energy is from hcp Gd (space group P6_3/mmc, antiferromagnetic in vdW-DF2, unlike the real metal), fcc Pd (space group Fm-3m, ferromagnetic in vdW-DF2, unlike the real metal) and rhombohedral Bi (space group R-3m)."]}}, {"method": "vdW-DF3-opt2", "program": "VASP 6.6.1", "values": {"formation energy": -0.945}, "magnetic_order": "antiferromagnetic, undecided", "notes_on_the_results": {"notes": ["Its formation energy is from hcp Gd (space group P6_3/mmc, antiferromagnetic in vdW-DF3-opt2, unlike the real metal), fcc Pd (space group Fm-3m, ferromagnetic in vdW-DF3-opt2, unlike the real metal) and rhombohedral Bi (space group R-3m)."]}}], "meta-GGAs": [{"method": "LAK", "program": "VASP 6.6.1", "values": {"formation energy": -0.844}, "magnetic_order": "antiferromagnetic", "notes_on_the_results": {"notes": ["Its formation energy is from ferromagnetic hcp Gd (space group P6_3/mmc), fcc Pd (space group Fm-3m, ferromagnetic in LAK, unlike the real metal) and rhombohedral Bi (space group R-3m)."]}}, {"method": "r²SCAN", "program": "our DFT code", "values": {"formation energy": -1.018, "cohesive energy": 4.49}, "magnetic_order": "antiferromagnetic", "vCPU_hours": 0.44, "longest_run": "Our DFT code, r²SCAN single point with band energies (6 atoms, 1,372 k-points, bands at 98 k-points, spin-polarised): 29 s on 16 vCPUs (AMD EPYC)", "notes_on_the_results": {"notes": ["Its formation energy is from ferromagnetic hcp Gd (space group P6_3/mmc), fcc Pd (space group Fm-3m, ferromagnetic in r²SCAN, unlike the real metal; the moments lower it by about 10 meV per atom) and rhombohedral Bi (space group R-3m)."]}}, {"method": "r²SCAN", "program": "VASP 6.6.1", "values": {"formation energy": -1.019, "cohesive energy": 4.48}, "magnetic_order": "antiferromagnetic", "notes_on_the_results": {"notes": ["Its formation energy is from ferromagnetic hcp Gd (space group P6_3/mmc), fcc Pd (space group Fm-3m, ferromagnetic in r²SCAN, unlike the real metal; the moments lower it by about 10 meV per atom) and rhombohedral Bi (space group R-3m)."]}}, {"method": "r²SCAN+D3", "program": "our DFT code", "values": {"formation energy": -1.027}, "magnetic_order": "antiferromagnetic", "vCPU_hours": 0.48, "longest_run": "Our DFT code, r²SCAN+D3 single point with band energies (6 atoms, 1,372 k-points, bands at 99 k-points, spin-polarised): 30 s on 16 vCPUs (AMD EPYC)", "notes_on_the_results": {"notes": ["Its formation energy is from ferromagnetic hcp Gd (space group P6_3/mmc), fcc Pd (space group Fm-3m, ferromagnetic in r²SCAN+D3, unlike the real metal; the moments lower it by about 10 meV per atom) and rhombohedral Bi (space group R-3m)."]}}, {"method": "r²SCAN+D4", "program": "our DFT code", "values": {"formation energy": -1.023}, "magnetic_order": "antiferromagnetic", "vCPU_hours": 0.53, "longest_run": "Our DFT code, r²SCAN+D4 single point with band energies (6 atoms, 1,372 k-points, bands at 99 k-points, spin-polarised): 25 s on 16 vCPUs (Intel Xeon)", "notes_on_the_results": {"notes": ["Its formation energy is from ferromagnetic hcp Gd (space group P6_3/mmc), fcc Pd (space group Fm-3m, ferromagnetic in r²SCAN+D4, unlike the real metal; the moments lower it by about 10 meV per atom) and rhombohedral Bi (space group R-3m)."]}}, {"method": "r²SCAN+rVV10", "program": "our DFT code", "values": {"formation energy": -1.021, "cohesive energy": 4.78}, "magnetic_order": "antiferromagnetic", "vCPU_hours": 0.45, "longest_run": "Our DFT code, r²SCAN+rVV10 single point with band energies (6 atoms, 1,372 k-points, bands at 99 k-points, spin-polarised): 22 s on 16 vCPUs (AMD EPYC)", "notes_on_the_results": {"notes": ["Its formation energy is from ferromagnetic hcp Gd (space group P6_3/mmc), fcc Pd (space group Fm-3m, ferromagnetic in r²SCAN+rVV10, unlike the real metal; the moments lower it by about 10 meV per atom) and rhombohedral Bi (space group R-3m)."]}}, {"method": "r²SCAN+rVV10, corrected for spin–orbit coupling", "program": "our DFT code", "structure_from": "r²SCAN+rVV10", "spin_orbit_shift_from": {"formation energy": "r²SCAN+rVV10+SOC in our DFT code"}, "values": {"formation energy": -0.99}, "vCPU_hours": 1.2, "longest_run": "Our DFT code, r²SCAN+rVV10+SOC single point with band energies (6 atoms, 108 k-points, with a search for the band edges over many further k-points): 3.0 min on 16 vCPUs (AMD EPYC)", "notes_on_the_results": {"notes": ["Its formation energy is from ferromagnetic hcp Gd (space group P6_3/mmc), fcc Pd (space group Fm-3m, ferromagnetic in r²SCAN+rVV10, unlike the real metal; the moments lower it by about 10 meV per atom) and rhombohedral Bi (space group R-3m)."]}}, {"method": "r²SCAN, corrected for spin–orbit coupling", "program": "our DFT code", "structure_from": "r²SCAN", "spin_orbit_shift_from": {"formation energy": "r²SCAN+SOC in our DFT code"}, "values": {"formation energy": -0.984}, "vCPU_hours": 2.1, "longest_run": "Our DFT code, r²SCAN+SOC single point with band energies (6 atoms, 108 k-points, with a search for the band edges over many further k-points): 7.5 min on 16 vCPUs (Intel Xeon)", "notes_on_the_results": {"notes": ["Its formation energy is from ferromagnetic hcp Gd (space group P6_3/mmc), fcc Pd (space group Fm-3m, ferromagnetic in r²SCAN, unlike the real metal; the moments lower it by about 10 meV per atom) and rhombohedral Bi (space group R-3m)."]}}], "hybrid functionals": [{"method": "B3LYP", "program": "our DFT code", "values": {"formation energy": -1.136}, "magnetic_order": "antiferromagnetic", "vCPU_hours": 3.4, "longest_run": "Our DFT code, B3LYP single point with band energies (6 atoms, 108 k-points, bands at 1 k-point, spin-polarised): 2.2 min on 16 vCPUs (AMD EPYC)", "notes_on_the_results": {"notes": ["Its formation energy is from ferromagnetic hcp Gd (space group P6_3/mmc), fcc Pd (space group Fm-3m, ferromagnetic in the lowest state that our search found in B3LYP, unlike the real metal) and rhombohedral Bi (space group R-3m)."]}}, {"method": "HSE06", "program": "our DFT code", "values": {"formation energy": -1.127}, "magnetic_order": "antiferromagnetic, undecided", "vCPU_hours": 2.2, "longest_run": "Our DFT code, HSE06 single point with band energies (6 atoms, 49 k-points, bands at 1 k-point, spin-polarised): 2.4 min on 16 vCPUs (AMD EPYC)", "notes_on_the_results": {"notes": ["Its formation energy is from ferromagnetic hcp Gd (space group P6_3/mmc), fcc Pd (space group Fm-3m, ferromagnetic in the lowest state that our search found in HSE06, unlike the real metal; the moments lower it by about 50 meV per atom) and rhombohedral Bi (space group R-3m)."]}}, {"method": "HSE06+D3", "program": "our DFT code", "values": {"formation energy": -1.169}, "magnetic_order": "antiferromagnetic, undecided", "vCPU_hours": 2.2, "longest_run": "Our DFT code, HSE06+D3 relaxation (6 atoms, 64 k-points, spin-polarised, 4 steps): 1.8 min on 16 vCPUs (AMD EPYC)", "notes_on_the_results": {"notes": ["Its formation energy is from ferromagnetic hcp Gd (space group P6_3/mmc), fcc Pd (space group Fm-3m, ferromagnetic in the lowest state that our search found in HSE06+D3, unlike the real metal; the moments lower it by about 50 meV per atom) and rhombohedral Bi (space group R-3m)."]}}, {"method": "HSEsol", "program": "our DFT code", "values": {"formation energy": -1.159}, "magnetic_order": "antiferromagnetic, undecided", "vCPU_hours": 3.9, "longest_run": "Our DFT code, HSEsol relaxation (6 atoms, 64 k-points, spin-polarised, 5 steps): 3.4 min on 16 vCPUs (AMD EPYC)", "notes_on_the_results": {"notes": ["Its formation energy is from ferromagnetic hcp Gd (space group P6_3/mmc), fcc Pd (space group Fm-3m, ferromagnetic in the lowest state that our search found in HSEsol, unlike the real metal) and rhombohedral Bi (space group R-3m)."]}}, {"method": "PBE0", "program": "our DFT code", "values": {"formation energy": -1.155}, "magnetic_order": "antiferromagnetic", "vCPU_hours": 2.9, "longest_run": "Our DFT code, PBE0 relaxation (6 atoms, 64 k-points, spin-polarised, 3 steps): 1.8 min on 16 vCPUs (AMD EPYC)", "notes_on_the_results": {"notes": ["Its formation energy is from ferromagnetic hcp Gd (space group P6_3/mmc), fcc Pd (space group Fm-3m, ferromagnetic in the lowest state that our search found in PBE0, unlike the real metal) and rhombohedral Bi (space group R-3m)."]}}, {"method": "r²SCAN0", "program": "our DFT code", "values": {"formation energy": -1.205}, "magnetic_order": "antiferromagnetic", "vCPU_hours": 2.0, "longest_run": "Our DFT code, r²SCAN0 single point (6 atoms, 64 k-points, spin-polarised): 79 s on 16 vCPUs (Intel Xeon)", "notes_on_the_results": {"notes": ["Its formation energy is from hcp Gd (space group P6_3/mmc, antiferromagnetic in the lowest state that our search found in r²SCAN0, unlike the real metal), fcc Pd (space group Fm-3m, ferromagnetic in the lowest state that our search found in r²SCAN0, unlike the real metal) and rhombohedral Bi (space group R-3m)."]}}, {"method": "r²SCANh", "program": "our DFT code", "values": {"formation energy": -1.092}, "magnetic_order": "antiferromagnetic", "vCPU_hours": 2.1, "longest_run": "Our DFT code, r²SCANh single point (6 atoms, 64 k-points, spin-polarised): 82 s on 16 vCPUs (Intel Xeon)", "notes_on_the_results": {"notes": ["Its formation energy is from ferromagnetic hcp Gd (space group P6_3/mmc), fcc Pd (space group Fm-3m, ferromagnetic in the lowest state that our search found in r²SCANh, unlike the real metal) and rhombohedral Bi (space group R-3m)."]}}, {"method": "HSE06, corrected for spin–orbit coupling", "program": "our DFT code", "structure_from": "HSE06", "spin_orbit_shift_from": {"formation energy": "r²SCAN+SOC in our DFT code"}, "values": {"formation energy": -1.093}, "vCPU_hours": 2.1, "longest_run": "Our DFT code, r²SCAN+SOC single point with band energies (6 atoms, 108 k-points, with a search for the band edges over many further k-points): 7.0 min on 16 vCPUs (Intel Xeon)", "notes_on_the_results": {"notes": ["Its formation energy is from ferromagnetic hcp Gd (space group P6_3/mmc), fcc Pd (space group Fm-3m, ferromagnetic in the lowest state that our search found in HSE06, unlike the real metal; the moments lower it by about 50 meV per atom) and rhombohedral Bi (space group R-3m)."]}}]}, "without_a_value": [{"methods": ["SCAN in VASP"], "why": "Our set-up doesn't run it."}, {"methods": ["revTPSS in VASP"], "why": "Our set-up doesn't run it."}, {"methods": ["MS2 in VASP"], "why": "Our set-up doesn't run it."}, {"methods": ["OFR2 in VASP"], "why": "Our set-up doesn't run it."}]}